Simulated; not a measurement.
{"formula": "GdB6", "space_group": "Pm-3m", "property": "relaxed structure and ground state", "method": {"name": "r²SCAN", "program": "dft", "in_general": "The crystal is relaxed with density functional theory in a plane-wave PAW code, using r²SCAN, a meta-GGA functional, with spin. DFT starts from a learned potential's guess (PET-MAD or PET-OMat) where that lies near the starting structure, and from the starting structure too where the guess goes far. A few collinear magnetic orders are tried wherever a moment survives, and the relaxation keeps the starting symmetry unless such an order lowers it. All this is at 0 K, for perfectly ordered crystals, without zero-point energy, spin–orbit coupling, a Hubbard U or long-range dispersion forces."}, "values": {"volume_Å3_per_atom": 9.85, "density_g_per_cm3": 5.35, "formation_energy_eV_per_atom": -0.494, "cohesive_energy_eV_per_atom": 6.38, "band_gap_eV": 0.0, "magnetic_order": "antiferromagnetic", "net_spin_moment_μB_per_formula_unit": 0.0, "largest_atomic_spin_moment_μB": 6.97}, "structure": {"cell": {"a": 4.1}, "sites": [["Gd", "1a", 0, 0, 0], ["B", "6f", 0.1991, 0.5, 0.5]], "relaxed_in": "r²SCAN", "starting_structure": "a measured one from the Crystallography Open Database", "before_relaxation": {"space_group": "Pm-3m", "cell": {"a": 4.112}, "sites": [["Gd", "1a", 0, 0, 0], ["B", "6f", 0.207, 0.5, 0.5]]}}, "measured": ["Measured at an unlisted temperature: a = 4.112 Å (Comptes Rendus Hebdomadaires des Seances de l'Academie des Sciences 234, 2621, 1952; COD 1009053). The relaxed volume is 0.9% smaller. In the measured cell, the relaxed fractional coordinates put every atom within 0.04 Å of its measured place."], "notes_on_the_results": {"notes": ["Relaxed GdB₆: space group Pm-3m, 7 atoms in the primitive cell, 9.85 Å³ per atom, 5.35 g/cm³", "Neighbours: Gd has 24 B at 3.01 Å. B has 5 B (1 at 1.63 and 4 at 1.74 Å) and 4 Gd at 3.01 Å.", "Formation energy: −0.494 eV per atom, from ferromagnetic hcp Gd (space group P6_3/mmc) and α-rhombohedral B (space group R-3m).", "Magnetism: antiferromagnetic, with no net moment. Spins are opposed in 2/3 of the Gd–Gd pairs at 4.10 Å and in 2/3 at 5.80 Å. The spins form alternating (110) layers, 2.9 Å apart. The moments within atomic spheres, whose radii are about 0.4 of each atom's shortest bond and so grow with it, are Gd ±6.97 μB.", "This is the lowest state found from four collinear starts. On the structure relaxed from parallel spins, rougher runs with fewer k-points give the states these energies in meV per Gd, by the share of Gd–Gd pairs that are opposed: this order (2/3 at 4.10 Å), −15.2; all at 4.10 Å, −0.4; parallel, 0; 1/3 at 4.10 Å, +2.2. With the full k-points, and relaxed only where that promised a gain, this state lies 14.6 meV per Gd below parallel spins. This order promised next to none, so its structure is the one to which the parallel start relaxed.", "Band gap (r²SCAN): none, so it is a metal. The density of states at the Fermi level, averaged over about 0.1 eV, is 0.15 per eV per atom."]}, "run_times": {"this_calculation": ["r²SCAN single point, 7 runs (spin-polarised): from 5 s (7 atoms, 432 k-points, light settings) to 10 s (7 atoms, 1,372 k-points) on 4 vCPUs (Intel Xeon), summing to 51 s.", "r²SCAN single point (14 atoms, 686 k-points, spin-polarised): 9 s on 16 vCPUs (Intel Xeon).", "r²SCAN relaxation (7 atoms, 9×9×9 k-mesh, spin-polarised, 5 steps): 8 s on 4 vCPUs (Intel Xeon).", "r²SCAN single point with band energies (14 atoms, 686 k-points, bands at 163 k-points, spin-polarised): 14 s on 16 vCPUs (Intel Xeon).", "Together these used 10 vCPU-minutes."]}}